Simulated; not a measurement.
{"formula": "Ta2O5", "space_group": "Pbam", "property": "relaxed structure and formation energy", "method": {"name": "r²SCAN", "program": "dft", "known_error": "On oxides and halides in our tests, it missed measured formation enthalpies by 0.07 eV per atom and volumes by 1% on average. Its competing phases and elements may have used any of our builds. Put on one zero, their energies agreed within 0.13 meV per atom in nine of ten, but about one magnetic run in fifty ended in another state."}, "notes": ["The values with spin–orbit coupling rest on a further run, with no atom moved. All the others leave it out.", "The hull is built from a list of measured and predicted phases of these elements, in the same method. Most of those were relaxed by a learned potential and then loosely by DFT, which in a few left the potential's cell as it was.", "In our tests the cohesive energies of 22 transition metals missed by 0.4 eV per atom on average, and a compound carries its elements' errors in proportion.", "A label such as O1 counts that element's sites, in the structure's order.", "The formation energy is relative to bcc Ta and O₂ molecules.", "In a wide-gap oxide of Ti, V, Nb, Ta, Mo or W, the gap in r²SCAN is typically 0 to 15% below the measured edge of absorption, by our tests."], "caution": "Some of these results are doubtful; see the notes after them.", "values": {"formation_energy_eV_per_atom": -2.976, "energy_above_hull_meV_per_atom": 114, "cohesive_energy_eV_per_atom": 7.28, "band_gap_eV": 3.56, "gap_is_direct": true, "least_direct_gap_eV": 3.56, "density_g_per_cm3": 6.06, "volume_Å3_per_atom": 17.29, "magnetic_order": "none", "formation_energy_with_spin_orbit_eV_per_atom": -2.972, "band_gap_with_spin_orbit_eV": 3.52, "least_direct_gap_with_spin_orbit_eV": 3.52, "dimensions_of_bonding": 3, "is_polar": false, "nearest_neighbours_Å": {"Ta–O": 1.81}, "neighbours": {"Ta": "5 O at 1.81 to 2.05 Å", "O1": "2 Ta at 1.91 Å (180° apart)", "O2": "2 Ta at 1.81 and 2.05 Å (165° apart)", "O3": "2 Ta at 1.92 Å (136° apart)"}, "shortest_distances_of_other_pairs_Å": {"Ta–Ta": 3.56}, "lowest_mixture_of_other_formulas": [{"formula": "Ta12O29", "space_group": "C2/m", "share_of_atoms": 0.651, "formation_energy_eV_per_atom": -3.042, "structure_is_by_analogy": true}, {"formula": "Ta3O8", "space_group": "Pmma", "share_of_atoms": 0.349, "formation_energy_eV_per_atom": -2.861, "structure_is_from": "the Materials Project"}], "energy_above_that_mixture_meV_per_atom": 2}, "measured": ["Measured on Ta2O5 (phase not stated): band gap 4.2 eV (300 K).", "Measured on Ta2O5 (Amm2): band gap 4.0 eV (powder, diffuse reflectance).", "Measured on Ta2O5 (rhombic): cohesive energy 7.1745 eV per atom (0 K).", "Measured on Ta2O5 (phase not stated): cohesive energy 7.16 eV per atom (atomization enthalpy at 298 K, from measured heats, thermochemical cycle).", "Measured on Ta2O5 (orthorhombic): density 8.02 g/cm³ (theoretical density).", "Measured on Ta2O5 (orthorhombic): density 8 g/cm³.", "Measured on Ta2O5 (phase not stated): formation enthalpy -2050 kJ/mol (293 K).", "Measured on Ta2O5 (phase not stated): formation enthalpy -486 kcal/mol (298 K).", "Measured on Ta2O5 (phase not stated): formation enthalpy -2090 kJ/mol (298 K).", "Measured on Ta2O5 (Pmmm): volume 12.73 Å³/atom (diffraction)."], "structure": {"cell": {"a": 5.603, "b": 12.125, "c": 3.563}, "sites": [["Ta", "4g", 0.1471, 0.1424, 0], ["O", "2a", 0, 0, 0], ["O", "4g", -0.1177, 0.2281, 0], ["O", "4h", 0.2364, 0.618, 0.5]], "relaxed_in": "r²SCAN", "before_relaxation": {"source": "a calculated one from the Materials Project", "space_group": "Pbam", "cell": {"a": 5.998, "b": 10.407, "c": 3.682}, "sites": [["Ta", "4g", 0.2127, 0.1383, 0], ["O", "2a", 0, 0, 0], ["O", "4g", 0.0271, 0.2783, 0], ["O", "4h", 0.2135, 0.5984, 0.5]]}}, "notes_on_the_results": {"notes": ["DFT reaches this structure both by itself and after a learned potential has taken the relaxation's first steps. No distortion of lower symmetry was looked for, except any that an order of spins or orbitals brings, so the crystal may be unstable against one.", "The crystal's relaxation moved far from the starting structure.", "Through its 5 O, Ta shares corners with 5 Ta (Ta–O–Ta 136 to 180°).", "The crystal lies 114 meV per atom above another structure of this formula, one built by analogy with a form of Nb₂O₅, in space group C2/c. That structure has a formation energy of −3.090 eV per atom and 12.0 Å³ per atom, and is listed with 14 atoms in its primitive cell. On its own mesh of k-points, that structure's gap is 3.7 eV in r²SCAN.", "Another structure of this formula, one from the Materials Project in space group C2/m, lies 101 meV per atom below the crystal.", "No moments survive from a start with parallel spins.", "The band gap is direct, at the zone-boundary point k = (0, 0, 0.5). Here k is in the reciprocal axes of the conventional cell."]}, "run_times": {"relaxation_and_ground_state": ["The learned potential PET-MAD, first guess at the structure, which DFT may not use (14 atoms): 13 s on 4 vCPUs (AMD EPYC).", "r²SCAN single point, 4 runs (14 atoms): from 7 s (24 k-points) to 19 s (48 k-points, spin-polarised) on 4 vCPUs (AMD EPYC), summing to 52 s.", "r²SCAN relaxation, 3 runs (14 atoms): from 8 s (24 k-points, 2 steps) to 23 s (48 k-points, 9 steps) on 4 vCPUs (AMD EPYC), summing to 48 s.", "r²SCAN single point with band energies (14 atoms, 48 k-points, bands at 69 k-points): 7 s on 16 vCPUs (AMD EPYC).", "r²SCAN single point with band energies (14 atoms, 48 k-points, bands at 13 k-points): 13 s on 4 vCPUs (AMD EPYC).", "r²SCAN+SOC single point with band energies (14 atoms, 24 k-points, bands at 11 k-points): 7 s on 16 vCPUs (AMD EPYC).", "Together these used 12 vCPU-minutes."]}}